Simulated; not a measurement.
{"formula": "AlNb4Te4Se4", "space_group": "F-43m", "property": "surface energy and band edges", "of": {"face": "(3 1 1)", "terminations": ["Nb, with Se at 0.28 Å, Se (out of TeSe2) at 0.36 Å and Nb at 1.26 Å beneath it as cut", "TeSe (out of TeSe2), with Al at 0.52 Å beneath it as cut"]}, "method": {"name": "r²SCAN+rVV10 on a slab, with HSE06 for the band edges that are marked so", "program": "dft", "known_error": "Magnets with a gap are untested, and on ten faces of other crystals ionisation energies were on average 0.8 eV too low in r²SCAN and 0.4 eV off in HSE06, and up to 1.7 and 1.1 too low."}, "notes": ["The slab was started in the crystal's magnetic order, and no other was tried at the face.", "The band edges given are the crystal's own.", "The surface stress is rough: in our test on one face of a metal, it went from 0.8 to 1.9 N/m with the mesh and the thickness.", "The cut isn't flat, but goes round some atoms.", "The cut breaks 7.0 Nb–Te (2.96 to 3.02 Å) and 1.0 Al–Te (2.58 Å) bonds per nm², for the two new faces together.", "The slab's two sides differ, so its energy and stress are their means, and any pair of numbers is in the order of the terminations.", "The slab's atoms weren't shaken in DFT, so any distortion that orders the orbitals at the face may have been missed. In our tests with a U on six faces whose ions have a choice of orbitals, shaking lowered two surface energies, by 12 and 23%.", "The slab is bare and stoichiometric. A learned potential (PET-OMat) chose its cut and starting positions, from which r²SCAN+rVV10 relaxed it, with its middle held. A reconstruction may have been missed.", "The values leave out spin–orbit coupling.", "The remaining notes are on the crystal's structure and ground state.", "r²SCAN+rVV10 can choose the wrong magnetic order, or give one to a crystal that really has none."], "caution": "Some of these results are doubtful; see the notes after them.", "values": {"mean_surface_energy_J_per_m2": 0.61, "ionisation_energy_eV": [4.51, 5.16], "electron_affinity_eV": [4.13, 4.78], "ionisation_energy_hse06_eV": [4.6, 5.48], "electron_affinity_hse06_eV": [3.7, 4.58], "work_function_eV": [4.35, 5.0], "mean_tensile_surface_stress_averaged_over_directions_N_per_m": 0.5, "outer_atoms_move_out_from_slab_middle_A": [{"Nb": -0.4}, {"Te": 0.18, "Se": -0.09}]}, "structure": {"cell": {"a": 10.976}, "sites": [["Al", "4a", 0, 0, 0], ["Nb", "16e", 0.4024, 0.4024, 0.4024], ["Te", "16e", 0.1353, 0.1353, 0.1353], ["Se", "16e", 0.63, 0.63, 0.63]], "relaxed_in": "r²SCAN+rVV10", "starting_structure": "a calculated one, made by putting other elements into a structure from the Materials Project or the Crystallography Open Database and relaxing it with the learned potential PET-OMat", "slab": {"atoms": 78, "thickness_A": 19.8, "surface_cell": {"a": 7.81, "b": 13.35, "gamma": 106.6}}}, "ground_state": {"method": "r²SCAN+rVV10", "program": "dft", "energy_above_hull_meV_per_atom": 0, "magnetic_order": "ferromagnetic", "kind_of_order_is_decided_in_this_method": false}, "notes_on_the_results": {"notes": ["Relaxing moves Al atoms by up to 1.2 Å, so the values are of a face that has rearranged, and may no longer end as it was cut.", "The slab has no gap. That may be because its faces have states of their own or charge passes between them, but also because its d or f electrons have filled other orbitals than in the crystal, so all its values are doubtful.", "HSE06 was run on a mesh that is coarse for a slab with no gap, so its band edges are less sure.", "The remaining notes are on the crystal's structure and ground state.", "The magnetic order is undecided, since the orders that were compared may have ended in different structures or states.", "In its magnetic order, a distortion strains the crystal by up to 1.3% and shifts atoms by up to 0.10 Å, which is averaged out in the structure that is given.", "In r²SCAN+rVV10, a gap as narrow as this crystal's is often half the real one, or less."]}, "run_times": {"this_property": ["The learned potential PET-OMat, first guess at the structure, which DFT may not use (13 atoms): 10 s on 4 vCPUs (AMD EPYC).", "The learned potential PET-OMat, screening and relaxations of candidate slabs, 3 runs (at most 96 atoms): from 93 s (1 face) to 3.0 min (8 faces) on 16 vCPUs (AMD EPYC), summing to 6.2 min.", "r²SCAN+rVV10 single point, 17 runs (spin-polarised): from 39 s (26 atoms, 9 k-points, cell with vacuum) to 18 min (78 atoms, 12 k-points, cell with vacuum) on 16 vCPUs, summing to 71 min.", "r²SCAN+rVV10 single point, 2 runs (78 atoms, 35 k-points, spin-polarised, cell with vacuum): 14 to 16 min each on 32 vCPUs (Intel Xeon).", "r²SCAN+rVV10 relaxation in a fixed cell, 7 runs (spin-polarised, cell with vacuum): from 57 s (26 atoms, 9 k-points, 7 steps) to 7.4 min (39 atoms, 25 k-points, 7 steps) on 16 vCPUs, summing to 33 min.", "r²SCAN+rVV10 relaxation in a fixed cell (78 atoms, 15 k-points, spin-polarised, cell with vacuum, 9 steps): 40 min on 32 vCPUs (Intel Xeon).", "r²SCAN+rVV10 single point with band energies (39 atoms, 16 k-points, bands at 16 k-points, spin-polarised, cell with vacuum): 3.3 min on 16 vCPUs (Intel Xeon).", "r²SCAN+rVV10 single point with band energies, 2 runs (13 atoms, bands at 1 k-point, spin-polarised): 24 s (3×3×3 k-mesh) and 35 s (4×4×4 k-mesh) on 4 vCPUs (Intel Xeon).", "HSE06 single point with band energies (13 atoms, 3×3×3 k-mesh, bands at 5 k-points, spin-polarised): 3.4 min on 16 vCPUs (Intel Xeon).", "PBEsol+U single point (13 atoms, 2×2×2 k-mesh, spin-polarised): 8 s on 4 vCPUs (AMD EPYC).", "HSE06 single point, 3 runs (spin-polarised): from 59 s (13 atoms, 3×3×3 k-mesh) to 12 min (26 atoms, 9 k-points, cell with vacuum) on 16 vCPUs, summing to 17 min.", "HSE06 single point (52 atoms, 6 k-points, spin-polarised, cell with vacuum): 15 min on 32 vCPUs (Intel Xeon).", "Together these used 81 vCPU-hours.", "These runs were for 3 cuts of its faces together."]}}